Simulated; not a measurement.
{"formula": "Nb2Mn3Ir", "space_group": "P6_3/mmc", "property": "altermagnetism and spin splitting", "method": {"name": "r²SCAN", "program": "dft", "known_error": "Its classing of a given order agreed with a second analysis for all 137 antiferromagnets in our tests, so it is as sure as the calculated order and structure."}, "notes": ["These values belong to the calculated collinear order, which may well not be the real one, and another order would have others.", "The values leave out spin–orbit coupling.", "The remaining notes are on the crystal's structure and ground state.", "r²SCAN can give a metal moments that are too large, or that the real one lacks, and can choose the wrong order.", "r²SCAN's large moments on Mn made several metals' volumes over 5% too large in our tests."], "caution": "The crystal's structure or ground state is in some doubt; see the notes after the results.", "structure": {"cell": {"a": 4.997, "c": 8.251}, "sites": [["Nb", "4f", "1/3", "2/3", 0.0648], ["Mn", "6h", 0.8286, 0.6572, 0.25], ["Ir", "2a", 0, 0, 0]], "relaxed_in": "r²SCAN", "starting_structure": "a calculated one, made by putting other elements into a structure from the Materials Project or the Crystallography Open Database and relaxing it with the learned potential PET-OMat"}, "values": {"is_altermagnet": false, "largest_spin_moment_within_a_sphere_μB": 3.05, "best_other_order_less_best_altermagnet_meV_per_magnetic_atom": -44}, "ground_state": {"method": "r²SCAN", "program": "dft", "energy_above_hull_meV_per_atom": 5, "magnetic_order": "antiferromagnetic"}, "notes_on_the_results": {"notes": ["In the calculated order, spins are opposed in 2/3 of the Mn–Mn pairs at 2.43 Å and in 2/3 at 2.57 Å. The real crystal's pattern can be another.", "It isn't an altermagnet, since a translation takes one spin's atoms to the other's, which makes the two spins' bands the same at every k-point. Of the orders that were searched, the best altermagnet lies 44 meV per Mn higher. That compares the best order of each sort on the structure and k-points of the search's rougher runs, and so leaves out what each gains by relaxing.", "The remaining notes are on the crystal's structure and ground state.", "In its magnetic order, a distortion strains the crystal by up to 1.4% and shifts atoms by up to 0.09 Å, which is averaged out in the structure that is given."]}}